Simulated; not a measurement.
{"property": "formation energy and charge levels of a defect in a 2D semiconductor or insulator", "host": "monolayer SnSe₂ (1T)", "formula": "SnSe2", "defect": "the atoms of NO on a site of Se", "symbol": "NO_Se", "series": ["Groups on a site of Se, in monolayer SnSe₂, with what is put in changing", "Monolayers with NO on the site of an anion, with the host changing"], "method": "Plane-wave PAW DFT in our DFT code, on a free-standing monolayer that repeats only in its plane, with no symmetry and no vibrations. r²SCAN+rVV10 made 130 rough relaxations in a cell of 36 sites at one k-point, from different sites, remade bonds, random moves and net spins, and from the lowest neutral shapes among 120 relaxations in a learned potential. The search had no starts from the learned potential PET-MAD. In 3,051 other cases its starts gave a neutral form over 0.1 eV (4% of a typical gap) below the other first starts' in 1.0%, and such a form of another defect in 2.4%. That test covered only neutral states. r²SCAN+rVV10 relaxed the lowest few at each charge in the main cell of 108 sites at Γ, and HSE06, which has no dispersion here, relaxed the lowest few of those, and each charge's shape at the next. r²SCAN+rVV10 also tried HSE06's lowest. rev-vdW-DF2 relaxed only r²SCAN+rVV10's lowest, or failing that HSE06's. Each of these three functionals has its own lattice, which is held. Forces were brought under 0.025 eV/Å. The charges from −2 to +2 were tried. The screened hybrid is a single point on HSE06's structure. It is r²SCAN with a share of exact exchange that follows the sheet's calculated screening, from 10% at short range to 100% at long range. Spin–orbit coupling is only in the values that name it, which are single points with any moment along the normal. Each listed charge's lowest state in the main cell was tested by our DFT code's search for lower electronic states. A charged cell is corrected to a lone defect by our own form of the dielectric-slab correction (after Komsa and others, Phys. Rev. X 4, 031044), with r²SCAN+rVV10's static polarisabilities and the far atoms' potentials.", "lab_check_and_known_error": "This kind missed its lab check for levels, sites and ionisation energies, and passed it for the type of doping. The levels were measured by tunnelling in Mo and W dichalcogenides on substrates, while these sheets are free, and are themselves uncertain by 0.1 to 0.35 eV. With spin–orbit shifts added, HSE06's one-electron levels missed 21 measured depths by 0.30 eV on average (14% of the gap, against a mark of 10%), mostly by being shallower, and ordered 87% of clearly different pairs rightly. Its charge transition levels missed 12 by 0.29 eV (15%), the screened hybrid's by 0.27 (14%), and both ordered only 55% rightly. HSE06 had the measured type of doping in 24 of 26 cases, and the site, shape or spin in 10 of 14, some of them measured on thicker crystals, and two hosts' ionisation energies missed by 3% on average. Before doubtful measurements were set aside those were 25 of 29, 10 of 15 and, for three hosts, 6%. No formation energy was checked against a measurement. In r²SCAN+rVV10, and mostly in Mo and W dichalcogenides, a cell about twice as large moved formation energies and levels by 0.02 eV on average (under 1% of the mean energy or gap), though a shallow carrier's can move by 0.2. In that functional VASP repeated 49 formation energies to 0.02 eV on average (0.7% of their mean size), and 99 levels to under 0.01 eV (0.3% of the gap). In 59 cases from across this kind, a search with three times the starts found an HSE06 state that was over 0.1 eV lower (4% of a typical gap) at 10 of 195 charges, by up to 0.85 eV, though at none in a Mo or W dichalcogenide.", "definitions": "A defect counts as named while its guests stay near their sites and no other atom leaves its own by most of a bond. Other defects of the same atoms, such as swaps, weren't searched in full. Charge transition levels are thermodynamic, between the lowest shapes and spins found at each charge, and include the weakly screened energy of charging a sheet in vacuum. Of the band gaps, only the screened hybrid's and G₀W₀'s have that energy too, so a level just beyond another method's edge (a negative depth) can be inside a free sheet's gap. The screened hybrid's depths can be a few tenths of an eV too large, as its gap is mostly wider than G₀W₀'s and lacks spin–orbit coupling. A substrate or a dielectric would narrow the gap, and make donors and acceptors shallower. A carrier spreads over the cell if its mean weight on the outer half of the atoms is over 60% of that on all. A charge that is only such a carrier isn't counted, and a method that doesn't hold a charge has no value for its levels. A defect that is positive at mid-gap acts as a donor, and one that is negative as an acceptor, while a neutral one may still be a deep trap. There two charges are given where a level lies within 0.1 eV, and a neutral defect's spread carrier counts as given up. The screening length is 2π times the in-plane polarisability. One-electron levels are Kohn–Sham eigenvalues above that method's valence band, aligned by the far atoms with no charge correction. They're among the ten bands on either side of the last filled one, less those that spread over the cell. Without spin or spin–orbit coupling each holds two electrons. HSE06's solid reservoirs have r²SCAN+rVV10's cells, which are scaled to its own minimum unless they hold layers, chains or molecules. In a limit that is rich in one of the host's elements, the monolayer sets the other's, and no further compound is considered. A method in which the monolayer is unstable against its elements has no such limits. Heights count from the bent sheet, and nearest atoms are in Å from the defect's middle, with z along the normal. Moments are Hirshfeld's. A small v is a vacancy.", "notes": ["NO_Se(+2) is counted, in r²SCAN+rVV10 and the runs that start from it, with another shape. There: One Se lies 0.83 Å outwards and 0.86 Å sideways from a site of Se, with 1 N at 1.77 Å and 1 Se at 2.36 Å. From it, that site's other neighbours are 3 Sn at 3.24, 3.65 and 3.79 Å. One N lies 0.61 Å inwards and 0.72 Å sideways from a site of Se, with 1 Se at 1.77 Å and 2 Sn at 2.17 and 2.27 Å. One O lies 1.00 Å inwards and 0.10 Å sideways from a site of Se, with 3 Sn at 2.12 and 2.17 (×2) Å. Those two sites are 3.82 Å apart, in one plane of atoms. Of the host's atoms, these have drawn apart: Se–Sn from 2.71 to 3.63 Å. The sheet bends by 0.3 Å across the cell.", "NO_Se(0) is counted, in r²SCAN+rVV10 and the runs that start from it, with another shape. There: One N lies 0.83 Å from the sheet's middle plane, in line with a site of Se along the normal, with 1 Se at 1.80 Å and 3 Sn at 2.27 and 2.32 (×2) Å. One O lies 0.78 Å inwards from a site of Se, with 3 Sn at 2.15 (×2) and 2.19 Å. Of the host's atoms, these have drawn apart: Se–Sn from 2.71 to 3.43 Å (×2) and Se–Sn from 2.71 to 3.52 Å.", "At the charge -2, r²SCAN+rVV10 didn't hold a further electron at the defect.", "The charge +3 wasn't tried, and may be stable too.", "In the screened hybrid the charge +2 is stable over less than 0.15 eV, which is within the method's error."], "host_values": {"lattice_constants_Å": {"HSE06": [3.823], "r²SCAN+rVV10": [3.815], "rev-vdW-DF2": [3.848]}, "bonds_in_HSE06_Å": {"Sn–Se": [2.7]}, "band_gap_eV": {"HSE06": 1.52, "screened hybrid": 2.36, "r²SCAN+rVV10": 1.1, "rev-vdW-DF2": 0.71, "r²SCAN+rVV10 with spin–orbit coupling": 1.08, "G₀W₀ from r²SCAN, on HSE06's structure": 2.19}, "valence_band_from_the_vacuum_eV": {"HSE06": -6.58, "screened hybrid": -7.05, "r²SCAN+rVV10": -6.34, "rev-vdW-DF2": -6.17, "r²SCAN+rVV10 with spin–orbit coupling": -6.29}, "static_screening_length_in_r²SCAN+rVV10_Å": 57.8, "carriers_trapped_by_the_perfect_sheet": {"about": "In the same cells and methods, the sheet with no defect was searched for a pair of holes or of electrons that traps itself, from joined atoms and broken bonds, and in HSE06 for a single carrier, from a few distortions. A positive depth means that they are lower trapped than in the band, and a negative one that the state is metastable. No barrier to trapping was calculated, and none of this was checked against a measurement.", "states": [{"carriers": "two holes", "structure_in_HSE06": "Of the host's atoms, these have drawn together: Se–Se from 3.82 to 2.39 Å. Of the host's atoms, these have drawn apart: Se–Sn from 2.70 to 3.85 Å (×2). The sheet bends by 0.2 Å across the cell.", "transition": "(+2/0)", "above_the_valence_band_eV": {"HSE06": -0.08, "screened hybrid": 0.24, "r²SCAN+rVV10": -0.44}}]}, "formation_energy_eV_per_formula_unit": {"HSE06": -1.22, "r²SCAN+rVV10": -1.11, "rev-vdW-DF2": -0.81}}, "formation_energy_when_neutral_eV": {"caution": "Some of these results are doubtful; see the notes after them.", "from N₂ gas, O₂ gas and solid Se (P3_121)": {"HSE06": 1.31, "r²SCAN+rVV10": 0.6, "rev-vdW-DF2": 0.42}, "on the two limits": "They are lower bounds, since a guest's own compounds with the host's elements may form first, which can raise them by several eV.", "Sn-rich, with N from N₂ gas and O from O₂ gas": {"HSE06": 0.7, "r²SCAN+rVV10": 0.04, "rev-vdW-DF2": 0.01}, "Se-rich, with N from N₂ gas and O from O₂ gas": {"HSE06": 1.31, "r²SCAN+rVV10": 0.6, "rev-vdW-DF2": 0.42}, "notes_on_the_results": {"caution": ["At the charge 0, r²SCAN+rVV10 has another shape or spin than HSE06, and rev-vdW-DF2 starts from that. In that shape the group has parted."]}}, "charge_with_the_Fermi_level_at_mid_gap": {"HSE06": "+1 or 0", "screened hybrid": "0", "r²SCAN+rVV10": "0", "rev-vdW-DF2": "0"}, "charges_stable_within_the_gap": {"HSE06": [1, 0, -1], "screened hybrid": [2, 1, 0, -1]}, "charge_transition_levels": [{"transition": "(+2/+1)", "caution": "Some of these results are doubtful; see the notes after them.", "from_the_vacuum_eV": {"HSE06": -6.68, "screened hybrid": -6.75, "r²SCAN+rVV10": -6.73, "rev-vdW-DF2": -6.77, "r²SCAN+rVV10 with spin–orbit coupling": -6.72}, "above_the_valence_band_eV": {"HSE06": -0.1, "screened hybrid": 0.3, "r²SCAN+rVV10": -0.39, "rev-vdW-DF2": -0.6, "r²SCAN+rVV10 with spin–orbit coupling": -0.42}, "below_the_conduction_band_eV": {"HSE06": 1.62, "screened hybrid": 2.06, "r²SCAN+rVV10": 1.49, "rev-vdW-DF2": 1.31, "r²SCAN+rVV10 with spin–orbit coupling": 1.5}, "notes_on_the_results": {"caution": ["In HSE06 and the screened hybrid the perfect sheet's own level for trapped holes is deeper than this one or within 0.2 eV of it, so in this step the defect holds them little better, if at all. At the charge +2, r²SCAN+rVV10 has another shape or spin than HSE06, and rev-vdW-DF2 starts from that. At the charge +1 the same atoms were 0.3 eV lower as another defect, in r²SCAN+rVV10's rough search, which isn't counted."]}}, {"transition": "(+1/0)", "caution": "Some of these results are doubtful; see the notes after them.", "from_the_vacuum_eV": {"HSE06": -5.91, "screened hybrid": -6.0, "r²SCAN+rVV10": -6.16, "rev-vdW-DF2": -6.05, "r²SCAN+rVV10 with spin–orbit coupling": -6.16}, "above_the_valence_band_eV": {"HSE06": 0.67, "screened hybrid": 1.04, "r²SCAN+rVV10": 0.17, "rev-vdW-DF2": 0.12, "r²SCAN+rVV10 with spin–orbit coupling": 0.13}, "below_the_conduction_band_eV": {"HSE06": 0.85, "screened hybrid": 1.32, "r²SCAN+rVV10": 0.93, "rev-vdW-DF2": 0.59, "r²SCAN+rVV10 with spin–orbit coupling": 0.94}, "notes_on_the_results": {"caution": ["In HSE06 at the charge +1 the group has parted, so this level includes breaking its bond. At the charge 0, r²SCAN+rVV10 has another shape or spin than HSE06, and rev-vdW-DF2 starts from that. In that shape the group has parted. At the charge +1 the same atoms were 0.3 eV lower as another defect, in r²SCAN+rVV10's rough search, which isn't counted."]}}, {"transition": "(0/-1)", "caution": "Some of these results are doubtful; see the notes after them.", "from_the_vacuum_eV": {"HSE06": -5.38, "screened hybrid": -5.52, "r²SCAN+rVV10": -5.36, "rev-vdW-DF2": -5.49, "r²SCAN+rVV10 with spin–orbit coupling": -5.35}, "above_the_valence_band_eV": {"HSE06": 1.19, "screened hybrid": 1.52, "r²SCAN+rVV10": 0.97, "rev-vdW-DF2": 0.68, "r²SCAN+rVV10 with spin–orbit coupling": 0.95}, "below_the_conduction_band_eV": {"HSE06": 0.33, "screened hybrid": 0.84, "r²SCAN+rVV10": 0.13, "rev-vdW-DF2": 0.03, "r²SCAN+rVV10 with spin–orbit coupling": 0.13}, "notes_on_the_results": {"caution": ["In HSE06 at the charge -1 the group has parted, so this level includes breaking its bond. At the charge 0, r²SCAN+rVV10 has another shape or spin than HSE06, and rev-vdW-DF2 starts from that. In that shape the group has parted."]}}], "agreement_of_the_methods": "HSE06, r²SCAN+rVV10 and rev-vdW-DF2 agree on the sign of the formation energy from the elements, and span 0.89 eV, or 68% of the largest. HSE06, screened hybrid, r²SCAN+rVV10 and rev-vdW-DF2 agree on its charge at mid-gap, though a level lies close to there. From the vacuum, the 4 functionals' (+2/+1) levels span 0.09 eV, or 6% of HSE06's gap. From the vacuum, the 4 functionals' (+1/0) levels span 0.25 eV, or 16% of HSE06's gap. From the vacuum, the 4 functionals' (0/-1) levels span 0.16 eV, or 11% of HSE06's gap.", "states": [{"charge": 2, "method": "HSE06", "net_spin_μB": 1, "structure": "One Se lies 1.03 Å outwards and 0.68 Å sideways from a site of Se, with 1 N at 1.77 Å and 1 Se at 2.33 Å. From it, that site's other neighbours are 3 Sn at 3.20, 3.71 and 3.84 Å. One Se lies 0.66 Å outwards and 1.08 Å sideways from a site of Se, with 1 Se at 2.33 Å and 1 Sn at 2.70 Å. From it, that site's other neighbours are 2 Sn at 3.87 and 3.89 Å. One N lies 0.54 Å inwards and 0.68 Å sideways from a site of Se, with 1 Se at 1.77 Å and 2 Sn at 2.16 and 2.21 Å. One O lies 0.94 Å inwards and 0.21 Å sideways from a site of Se, with 3 Sn at 2.11 and 2.16 (×2) Å. The sheet bends by 0.2 Å across the cell.", "largest_moments_μB": ["Se 0.45", "N 0.35", "Se 0.09"], "Bader_charges_e": ["Se +0.67", "Se -0.35", "N -1.30", "O -1.28"], "one_electron_levels_in_the_gap_eV": {"HSE06": ["0.05: up, filled, 79% on Se, 16% on N"], "r²SCAN+rVV10 with spin–orbit coupling": ["0.87: empty"]}, "charge_correction_eV": 2.23, "nearest_atoms": ["Se -0.17 1.48 2.44", "Se -0.86 -0.72 2.06", "N 0.63 1.69 0.88", "O 2.21 -1.23 0.44", "Sn 0.51 -0.17 -0.21", "Sn 3.95 -0.21 -0.31", "Sn 2.11 -3.27 -0.26", "Sn 2.04 3.10 -0.05", "Sn -3.89 0.05 -0.23", "Sn -1.77 -3.63 -0.36", "Sn -2.02 3.33 -0.37", "Se 4.05 -2.39 -1.87", "Se 2.12 1.06 -1.87", "Se 0.06 -2.25 -1.77", "Se 3.91 1.90 1.41", "Se -1.75 0.96 -1.50", "Se 0.12 -4.21 1.35", "Se 0.12 4.25 -1.60", "Se 1.94 5.26 1.56", "Se 5.76 -1.25 1.38", "Se 3.88 -4.39 1.41", "Se -5.51 -1.14 1.49", "Se -3.60 -4.45 1.44", "Se -1.85 5.28 1.45", "Se -3.71 2.16 1.39", "Se -3.66 -2.25 -1.59"], "next_states_found": [{"higher_by_eV": {"HSE06": 0.35}, "net_spin_μB": 1, "structure": "One Se lies 0.85 Å outwards and 0.90 Å sideways from a site of Se, with 1 N at 1.71 Å and 1 Se at 2.51 Å. From it, that site's other neighbours are 3 Sn at 3.33, 3.55 and 3.78 Å. One N lies 0.51 Å inwards and 0.56 Å sideways from a site of Se, with 1 Se at 1.71 Å and 2 Sn at 2.22 and 2.34 Å. One O lies 0.95 Å inwards and 0.09 Å sideways from a site of Se, with 3 Sn at 2.14 and 2.17 (×2) Å. Those two sites are 3.82 Å apart, in one plane of atoms. Of the host's atoms, these have drawn apart: Se–Sn from 2.70 to 3.66 Å. The sheet bends by 0.3 Å across the cell."}]}, {"charge": 1, "method": "HSE06", "net_spin_μB": 0, "structure": "One N lies 0.97 Å from the sheet's middle plane, with 1 Se at 1.79 Å and 2 Sn at 2.10 and 2.16 Å. One O lies 1.03 Å inwards and 0.15 Å sideways from a site of Se, with 3 Sn at 2.13 (×2) and 2.16 Å. Of the host's atoms, these have drawn together: Se–Se from 3.82 to 2.35 Å. Of the host's atoms, these have drawn apart: Se–Sn from 2.70 to 3.21 Å, Se–Sn from 2.70 to 3.50 Å and Se–Sn from 2.70 to 3.91 Å. The sheet bends by 0.3 Å across the cell.", "Bader_charges_e": ["N -1.35", "O -1.27"], "one_electron_levels_in_the_gap_eV": {"HSE06": ["0.12: filled, 70% on Se, 20% on N, 11% on Sn"], "r²SCAN+rVV10 with spin–orbit coupling": ["0.12 (×2): filled"]}, "charge_correction_eV": 0.55, "nearest_atoms": ["N -0.63 1.36 0.78", "O 0.63 -1.36 0.24", "Se -2.01 1.64 1.89", "Sn -1.02 -0.23 -0.53", "Sn 0.57 -3.39 -0.41", "Sn 0.52 2.92 -0.17", "Sn 2.41 -0.35 -0.46", "Se -2.88 -0.53 1.77", "Se 2.43 1.74 1.28", "Se 2.55 -2.55 -2.00", "Se -1.49 -2.42 -1.91", "Se 0.70 0.93 -2.10", "Sn -3.52 3.11 0.02", "Se -1.39 -4.34 1.26", "Se -3.36 0.92 -1.54", "Se -1.51 4.09 -1.47", "Se 2.33 -4.50 1.29", "Se 4.21 -1.39 1.26", "Se 0.45 5.05 1.55"], "next_states_found": [{"higher_by_eV": {"HSE06": 0.11}, "net_spin_μB": 2, "structure": "One N lies 0.43 Å inwards from a site of Se, with 1 O at 1.19 Å. From it, that site's other neighbours are 3 Sn at 2.62 Å. One O lies 0.75 Å outwards from a site of Se, with 1 N at 1.19 Å."}, {"higher_by_eV": {"HSE06": 0.18}, "net_spin_μB": 0, "structure": "One N lies 0.36 Å inwards and 0.47 Å sideways from a site of Se, with 1 O at 1.17 Å and 2 Sn at 2.42 Å. From it, that site's other neighbours are 1 Sn at 3.35 Å. One O lies 0.72 Å outwards from a site of Se, with 1 N at 1.17 Å."}]}, {"charge": 0, "method": "HSE06", "net_spin_μB": 1, "structure": "One N lies 0.64 Å inwards and 0.46 Å sideways from a site of Se, with 1 O at 1.26 Å and 2 Sn at 2.24 Å. From it, that site's other neighbours are 1 Sn at 3.03 Å. One O lies 0.16 Å inwards and 0.69 Å sideways from a site of Se, with 1 N at 1.26 Å and 1 Sn at 2.26 Å.", "largest_moments_μB": ["N 0.55", "O 0.26"], "Bader_charges_e": ["N -0.33", "O -0.66"], "one_electron_levels_in_the_gap_eV": {"HSE06": ["0.13: down, filled, 56% on Se, 17% on N, 16% on O, 11% on Sn"], "r²SCAN+rVV10 with spin–orbit coupling": ["0.10: filled", "0.29: filled", "0.88: empty"]}, "nearest_atoms": ["N 0.50 -0.29 0.88", "O -0.50 0.29 1.37", "Sn 0.19 -2.28 -0.10", "Sn 2.07 0.97 -0.10", "Sn -1.99 1.14 -0.10", "Se 2.12 -1.23 -1.69", "Se -1.89 3.27 1.54", "Se -3.77 0.00 1.54", "Se -1.82 -1.10 -1.53", "Se 0.04 2.12 -1.54", "Se 2.08 -3.38 1.51", "Se 3.97 -0.11 1.51", "Se -1.75 -3.28 1.55", "Se 1.96 3.15 1.54", "Sn 3.98 -2.30 -0.07"], "next_states_found": [{"higher_by_eV": {"HSE06": 0.0}, "net_spin_μB": 1, "structure": "One N lies 0.84 Å from the sheet's middle plane, in line with a site of Se along the normal, with 1 Se at 1.80 Å and 3 Sn at 2.25 and 2.31 (×2) Å. One O lies 0.77 Å inwards from a site of Se, with 3 Sn at 2.14 (×2) and 2.19 Å. Of the host's atoms, these have drawn apart: Se–Sn from 2.70 to 3.43 Å (×2) and Se–Sn from 2.70 to 3.50 Å."}, {"higher_by_eV": {"HSE06": 0.27}, "net_spin_μB": 1, "structure": "One N lies 1.31 Å from the sheet's middle plane, with 1 Se at 1.74 Å and 2 Sn at 2.17 Å. One O lies 0.78 Å inwards and 0.18 Å sideways from a site of Se, with 3 Sn at 2.12 and 2.17 (×2) Å. Of the host's atoms, these have drawn apart: Se–Sn from 2.70 to 3.38 Å (×2). The sheet bends by 0.2 Å across the cell."}]}, {"charge": -1, "method": "HSE06", "net_spin_μB": 0, "structure": "One N lies 1.22 Å from the sheet's middle plane, with 1 Se at 1.78 Å and 2 Sn at 2.10 Å. One O lies 0.74 Å inwards and 0.23 Å sideways from a site of Se, with 3 Sn at 2.09 and 2.20 (×2) Å. Around a taken site of Se, Sn–Sn has closed from 3.82 to 3.33 Å. Of the host's atoms, these have drawn apart: Se–Sn from 2.70 to 3.36 Å and Se–Sn from 2.70 to 3.37 Å. The sheet bends by 0.2 Å across the cell.", "Bader_charges_e": ["N -1.32", "O -1.27"], "one_electron_levels_in_the_gap_eV": {"HSE06": ["0.24: filled, 68% on Se, 18% on N, 13% on Sn", "0.40: filled, 80% on Se, 12% on Sn, 8% on N"], "r²SCAN+rVV10 with spin–orbit coupling": ["0.21 (×2): filled", "0.37 (×2): filled"]}, "charge_correction_eV": 0.55, "nearest_atoms": ["N -0.71 -0.41 -1.39", "O 0.71 0.41 0.67", "Se -2.03 -1.17 -2.32", "Sn 2.39 1.38 -0.10", "Sn 0.57 -1.59 -0.22", "Sn -1.10 1.29 -0.22", "Se 2.61 -0.74 -1.75", "Se 0.66 2.63 -1.75", "Sn -3.44 -1.99 -0.28", "Se -1.31 3.44 1.41", "Se 2.33 -2.85 1.41", "Se 4.27 0.31 1.53", "Se 2.40 3.54 1.53", "Se -1.40 -2.86 1.24", "Se -3.18 0.22 1.24", "Se -3.21 2.40 -1.75", "Se 0.48 -3.98 -1.75"], "next_states_found": [{"higher_by_eV": {"HSE06": 0.33}, "net_spin_μB": 0, "structure": "One N lies 0.78 Å from the sheet's middle plane, in line with a site of Se along the normal, with 1 Se at 1.84 Å and 3 Sn at 2.23 (×2) and 2.27 Å. One O lies 0.73 Å inwards and 0.07 Å sideways from a site of Se, with 3 Sn at 2.13 and 2.17 (×2) Å. Of the host's atoms, these have drawn apart: Se–Sn from 2.70 to 3.38 Å, Se–Sn from 2.70 to 3.39 Å and Se–Sn from 2.70 to 3.51 Å."}, {"higher_by_eV": {"HSE06": 0.46}, "net_spin_μB": 0, "structure": "One N lies 0.61 Å inwards and 0.52 Å sideways from a site of Se, with 1 O at 1.31 Å and 2 Sn at 2.16 Å. From it, that site's other neighbours are 1 Sn at 2.99 Å. One O lies 0.17 Å inwards and 0.70 Å sideways from a site of Se, with 1 N at 1.31 Å and 1 Sn at 2.13 Å."}]}], "lowest_neutral_shapes_of_the_search": [{"method": "r²SCAN+rVV10, roughly, in the small cell", "above_the_lowest_eV": 0.0, "net_spin_μB": 1, "structure": "One N lies 0.82 Å from the sheet's middle plane, in line with a site of Se along the normal, with 1 Se at 1.81 Å and 3 Sn at 2.26, 2.31 and 2.33 Å. One O lies 0.77 Å inwards from a site of Se, with 3 Sn at 2.15 (×2) and 2.19 Å. Of the host's atoms, these have drawn apart: Se–Sn from 2.71 to 3.43 Å, Se–Sn from 2.71 to 3.45 Å and Se–Sn from 2.71 to 3.51 Å."}, {"method": "r²SCAN+rVV10, roughly, in the small cell", "above_the_lowest_eV": 0.19, "net_spin_μB": 1, "structure": "One N lies 0.65 Å inwards and 0.48 Å sideways from a site of Se, with 1 O at 1.27 Å and 2 Sn at 2.25 Å. From it, that site's other neighbours are 1 Sn at 3.03 Å. One O lies 0.15 Å inwards and 0.69 Å sideways from a site of Se, with 1 N at 1.27 Å and 1 Sn at 2.25 Å."}, {"method": "r²SCAN+rVV10, roughly, in the small cell", "above_the_lowest_eV": 0.35, "net_spin_μB": 1, "structure": "One N lies 1.27 Å from the sheet's middle plane, with 1 Se at 1.76 Å and 2 Sn at 2.17 Å. One O lies 0.75 Å inwards and 0.21 Å sideways from a site of Se, with 3 Sn at 2.11, 2.18 and 2.20 Å. Of the host's atoms, these have drawn apart: Se–Sn from 2.71 to 3.37 Å and Se–Sn from 2.71 to 3.38 Å."}, {"method": "r²SCAN+rVV10, roughly, in the small cell", "above_the_lowest_eV": 0.41, "net_spin_μB": 1, "structure": "One N lies 0.52 Å inwards and 0.19 Å sideways from a site of Se, with 1 O at 1.22 Å and 2 Sn at 2.35 Å. From it, that site's other neighbours are 1 Sn at 2.79 Å. One O lies 0.69 Å outwards and 0.05 Å sideways from a site of Se, with 1 N at 1.22 Å."}], "run_times": ["r²SCAN+rVV10 single point in our DFT code (36 atoms): 18 s on 4 vCPUs (AMD EPYC).", "r²SCAN+rVV10 rough relaxations of the search, up to eight in turn, in our DFT code, 22 runs (37 atoms): 77 to 2,028 s each on 4 vCPUs (AMD EPYC 9755).", "relaxations with a learned potential, and not DFT (37 atoms): 10 s on one shared H100.", "r²SCAN+rVV10 single point in our DFT code, 6 runs (108 to 109 atoms): 64 to 550 s each on 16 vCPUs (AMD EPYC, AMD EPYC 9755, AMD EPYC 9845).", "r²SCAN+rVV10 relaxation in our DFT code, 17 runs (109 atoms): 257 to 1,424 s each on 16 vCPUs (AMD EPYC 9755).", "HSE06 single point in our DFT code (108 atoms): 17 s on one H200.", "HSE06 relaxation in our DFT code, 18 runs (109 atoms): 17 to 66 s each on one H100.", "HSE06 search for a lower electronic state in our DFT code, 5 runs (109 atoms): 50 to 65 s each on one H100.", "r²SCAN+rVV10 search for a lower electronic state in our DFT code, 4 runs (109 atoms): 466 to 855 s each on 16 vCPUs (AMD EPYC 9755).", "screened hybrid single point in our DFT code (108 atoms): 58 s on one H200.", "screened hybrid single point with a search for a lower electronic state in our DFT code, 4 runs (109 atoms): 68 to 152 s each on one H100.", "rev-vdW-DF2 single point in our DFT code (108 atoms): 41 s on 16 vCPUs (AMD EPYC).", "rev-vdW-DF2 relaxation with a search for a lower electronic state in our DFT code, 4 runs (109 atoms): 263 to 903 s each on 16 vCPUs (AMD EPYC 9755).", "r²SCAN+rVV10 spin–orbit single point in our DFT code (108 atoms): 20 s on one H200.", "r²SCAN+rVV10 spin–orbit single point with a search for a lower electronic state in our DFT code, 4 runs (109 atoms): 19 to 52 s each on one H100."]}